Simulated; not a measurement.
{"formula": "TiSnO4", "space_group": "Cm", "property": "point defect", "of": {"defect": "Tm on Sn's site", "site": ["Sn", "2a", 0.6761, 0, 0.1499]}, "method": {"name": "HSE06 supercell at one k-point, with the atoms held where r²SCAN left them after a search in PBEsol, and corrected for its size, with the 4f electrons of Tm held in the core, as many as Tm³⁺ has", "program": "VASP 6.6.1, with our DFT code for the band gap and the permittivities, and pydefect 0.10.1 for the correction", "known_error": "This sort of defect wasn't checked systematically, but donors' levels deeper than 0.1 eV were 0.3 eV from measured ones on average, and anion vacancies' 0.5 eV; any level at which the 4f shell of Tm gains or loses an electron is missing, and so is any charge that needs one; it binds localised holes less deeply than our study in r²SCAN, by up to 2 eV in the widest gaps."}, "notes": ["VASP then ran HSE06 on three of the defect's structures and on the perfect cell, with the atoms held. Those are the states that were stable in r²SCAN or might become so, and the hybrid hasn't tested any other charge. The valence-band top is the perfect cell's highest level, moved by r²SCAN's step from its k-point to the true top, and the gap of 3.7 eV is HSE06's by our DFT code. These values leave out spin–orbit coupling, which hardly changes the ground state's gap.", "The 4f electrons of Tm are held in the core, so any band edge, level or trapping that they would bring is left out.", "This Tm has no valence electron left to give once the defect's charge is −1, so at +1 the further holes are on the host's atoms. Only the nearest neighbours are listed, so longer bonds may be left out.", "In such a compound of Ti, HSE06's gap may be too wide as well as too narrow, and the levels' depths err with it.", "The remaining notes are on the crystal's structure and ground state.", "The gap in r²SCAN is typically 20 to 30% too narrow, by our tests."], "caution": "Some of these results are doubtful; see the notes after them.", "values": {"host_band_gap_eV": 3.67, "stable_charges": null, "transition_levels": [{"charges": "+1/-1", "above_valence_band_eV": null, "below_conduction_band_eV": null}]}, "structure": {"cell": {"a": 9.078, "b": 6.603, "c": 7.346, "beta": 112.33}, "sites": [["Ti", "2a", 0, 0, 0], ["Ti", "2a", 0.02, 0, 0.5073], ["Ti", "2a", 0.3414, 0, 0.8175], ["Sn", "2a", 0.343, 0, 0.317], ["Sn", "2a", 0.6761, 0, 0.1499], ["Sn", "2a", 0.6811, 0, 0.6532], ["O", "2a", 0.1153, 0, 0.7772], ["O", "2a", 0.2446, 0, 0.5303], ["O", "2a", 0.4383, 0, 0.1052], ["O", "2a", 0.5667, 0, 0.8463], ["O", "2a", 0.7909, 0, 0.4534], ["O", "2a", 0.9136, 0, 0.1893], ["O", "4b", 0.0144, 0.297, 0.4802], ["O", "4b", 0.1692, 0.1922, 0.1442], ["O", "4b", 0.351, 0.3019, 0.829]], "relaxed_in": "r²SCAN", "starting_structure": "a calculated one from the Materials Project"}, "ground_state": {"method": "r²SCAN", "program": "our DFT code", "energy_above_hull_meV_per_atom": 34, "magnetic_order": "none"}, "notes_on_the_results": {"notes": ["Charges from +1 to −1 were calculated, in a supercell of 90 atoms whose images lie 9.9 Å apart. There, at one mean-value k-point, away from Γ, VASP relaxed eleven defect structures with PBEsol, and then, with r²SCAN, the best at each charge that the defect held. A relaxation stops, often at its first step in the second functional, once it is predicted to gain under 4 meV more in the first or 8 meV in the second, and that gain is counted. One that runs out of steps may have up to 50 meV left. The size correction (after Kumagai and Oba) uses a static permittivity of 19 to 59 by axis. Of three sites it is on the one that is lowest at a charge of −1, by 0.10 and 0.18 eV in PBEsol. Its other charges were started only there, and on another site its levels may differ.", "The study in r²SCAN has these doubts. A hole traps itself beside it by 0.44 eV, and in the perfect crystal by 0.37 eV, so the defect hardly binds it, and the energy and levels at a charge of 0 aren't counted. The hybrid ran only on its structures, so a level beside a charge of 0 isn't settled here either.", "As the Fermi level rises through the gap, the defect's charge seems to go from +1 to −1. (+1/−1) isn't settled, and came out 0.52 eV above the valence-band top and 3.15 eV below the conduction-band bottom. It takes more than one electron at once (negative U), and there the charge 0 lies 0.16 eV higher.", "Counting from the valence-band top, the study from r²SCAN's energies, in the same gap, has (+1/0) at 0.36 eV; (0/−1) at 0.44 eV. That study's energy at a charge of 0 isn't plain r²SCAN's, whose self-interaction tends to spread a carrier. The trapped hole's energy is taken from its orbital, as calculated in the same structure without that carrier. Not all of that study's levels are settled.", "At a charge of −1, it has 6 O at 2.14 to 2.20 Å, where Sn had 6 O at 2.03 to 2.07 Å. At a charge of +1, it has 6 O at 2.10 to 2.30 Å, where Sn had 6 O at 2.03 to 2.07 Å, and one O atom has moved 0.8 Å towards the defect's site, and two O have formed a bond of 1.49 Å.", "At a charge of +1, HSE06 leaves a force of 0.9 eV/Å, net of any in the perfect cell, on an atom, so that state might gain up to some tenths of an eV by relaxing. With self-interaction taken out, the study in r²SCAN traps a hole 0.44 eV from the valence-band top, at a charge of 0. Methods can differ by half an eV or more on such a carrier, even on one structure.", "The remaining notes are on the crystal's structure and ground state.", "Another structure of this formula, one from the Materials Project in space group Cmmm, lies 9 meV per atom below the crystal."]}, "run_times": {"this_property": ["Our DFT code, r²SCAN single point (18 atoms, 48 k-points): 13 s on 4 vCPUs (AMD EPYC).", "Our DFT code, HSE06 single point (18 atoms, 48 k-points): 56 s on 16 vCPUs (AMD EPYC).", "Our DFT code, r²SCAN single point with band energies (18 atoms, 100 k-points, bands at 4 k-points): 22 s on 4 vCPUs (AMD EPYC).", "Our DFT code, r²SCAN DFPT Γ-point phonons, permittivity and Born charges with their ground state (18 atoms, 75 k-points, further k-points of its own for the field's response): 65 s on 16 vCPUs (AMD EPYC).", "pydefect, finite-size charge corrections, 19 runs: 2 to 3 s each on 4 vCPUs, summing to 45 s.", "Its runs, timed or not, include those on the perfect crystal, and the semilocal search for the defect's structures."]}}